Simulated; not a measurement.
{"formula": "CsZnI3", "space_group": "Cmc2_1", "property": "refractive index and optical absorption", "method": {"name": "r²SCAN with spin–orbit coupling, by independent particles, with the shift that would give HSE06's gap without the coupling, and without excitons, local fields or phonons", "program": "dft", "known_error": "In our tests it missed 15 measured gaps of compounds of Tl, Pb or Bi by 0.4 eV on average, mostly too low, and eight refractive indices were 4% too high."}, "notes": ["Each transition is smeared by 0.1 eV, which limits how well an onset is placed.", "The onsets rest on HSE06's gap, which is too narrow in such halides, and leave out excitons, which lower a real edge and so take back part of that error. In our tests on five, that gap lay from 1.5 eV under the measured edge of absorption to 0.3 above it.", "The remaining notes are on the crystal's structure and ground state.", "The gap of a halide in r²SCAN+rVV10 is typically 25 to 35% too narrow, by our tests.", "With spin–orbit coupling a gap in r²SCAN+rVV10 is usually too narrow, so it needn't be nearer the real one than the gap without."], "caution": "The crystal's structure or ground state is in some doubt; see the notes after the results.", "values": {"refractive_index_at_long_wavelengths": 1.95, "electronic_permittivity": 3.8, "refractive_index_at_589_nm": 2.01, "refractive_index_at_589_nm_by_polarisation": {"along a": 2.06, "along b": 1.98, "along c": 2.0}, "birefringence_at_long_wavelengths": 0.068, "birefringence_at_589_nm": 0.081, "abbe_number": 20, "onset_of_direct_absorption_at_1_per_μm_eV": 3.85, "onset_above_band_gap_eV": 0.05, "onset_of_direct_absorption_at_10_per_μm_eV": 4.42, "direct_absorption_at_589_nm_per_μm": 0, "efficiency_of_an_ideal_solar_cell_0.5_μm_thick_by_direct_absorption_percent": 0.2}, "structure": {"cell": {"a": 8.385, "b": 14.44, "c": 6.89}, "sites": [["Cs", "4a", 0, 0.1269, 0], ["Zn", "4a", 0, 0.4275, 0.1219], ["I", "4a", 0, 0.3991, 0.5048], ["I", "8b", 0.2342, 0.1429, 0.5052]], "relaxed_in": "r²SCAN+rVV10", "starting_structure": "a calculated one from the Alexandria database"}, "ground_state": {"method": "r²SCAN+rVV10", "program": "dft", "energy_above_hull_meV_per_atom": 2, "magnetic_order": "none"}, "notes_on_the_results": {"notes": ["Every transition is moved up by 0.53 eV, which without the coupling would make the least direct gap 4.09 eV, as in HSE06. The coupling narrows r²SCAN's least direct gap by 0.28 eV, to 3.27 eV, which the shift makes 3.80 eV. It narrows r²SCAN's band gap by 0.28 eV, and the same change turns the 4.09 eV in HSE06 into 3.80 eV.", "Some polarisation reaches 1 per μm at 3.80 eV, and at 3.93 eV all of them do, a spread of 0.12 eV. By axis, it is first reached at 3.80 eV along a, 3.87 eV along b and 3.93 eV along c.", "Up to 11 eV, the mean ε₂, smoothed by 0.1 eV, has a peak of 6.7 at 7.2 eV.", "Without the coupling, by the same functional and shift, absorption would reach 1 per μm at 4.12 eV, which is 0.03 eV above its band gap of 4.09 eV; the spread between polarisations would be 0.18 eV; the index at 589 nm would be 2.01; the Abbe number would be 21.2; a film's efficiency would be 0.0%.", "The remaining notes are on the crystal's structure and ground state.", "Learned potentials relaxed some other structures of this formula and put them higher, and DFT didn't calculate them, so one may still be lower."]}, "run_times": {"this_property": ["r²SCAN single point, 2 runs (10 atoms): 13 s (24 k-points) and 29 s (90 k-points) on 4 vCPUs (Intel Xeon).", "r²SCAN single point with band energies, 2 runs (10 atoms, 24 k-points): 20 s (bands at 4 k-points) and 27 s (bands at 50 k-points) on 4 vCPUs (Intel Xeon).", "HSE06 single point with band energies (10 atoms, 3×3×3 k-mesh, bands at 6 k-points): 58 s on 16 vCPUs (Intel Xeon).", "r²SCAN+SOC single point with band energies (10 atoms, 24 k-points, with a search for the band edges over many further k-points): 28 s on 16 vCPUs (Intel Xeon).", "r²SCAN+SOC single point with independent-particle optics (10 atoms, 48 k-points, 1,296-point k-mesh for the optics, 284 bands): 19 min on 16 vCPUs (Intel Xeon).", "r²SCAN single point with independent-particle optics (10 atoms, 48 k-points, 1,296-point k-mesh for the optics, 142 bands): 53 s on 16 vCPUs (AMD EPYC).", "r²SCAN single point with independent-particle optics (10 atoms, 48 k-points, 24-point k-mesh for the optics, 142 bands, k·p interpolation between the k-points): 90 s on 4 vCPUs (Intel Xeon).", "Together these used 5.9 vCPU-hours."]}}